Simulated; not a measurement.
{"material": "Hf0.5Zr0.5O2 with B on 12.5% of the cation sites and compensating vacancies on 3.12% of the O sites, stress-free", "series": ["Hf0.5Zr0.5O2 with 4 X on cation sites and 2 anion vacancies, in a cell of 32 formula units, stress-free: the element X changes", "Hf0.5Zr0.5O2 with 2n B on cation sites and n anion vacancies, in a cell of 32 formula units, stress-free: the number n changes", "Fluorite oxides with 4 B on cation sites and 2 anion vacancies, in a cell of 32 formula units, stress-free: the host changes"], "method": "Plane-wave PAW DFT in our DFT code, with static nuclei, in a neutral periodic cell of 32 formula units, Hf14Zr14B4O62. Structures were searched with the learned potential PET-MAD, which also proposed the steps, and relaxed on r²SCAN+rVV10's forces at the k-point (¼, ¼, ¼). Values in r²SCAN, PBEsol and LDA are each relaxed again in that functional, on its own lattice, and HSE06's are single points on the r²SCAN+rVV10 structures. Energies, gaps and charges are taken on four k-points that include Γ, after a search for lower electronic states, which also tries spin in the main method, and in the others if the gap is narrow. A gap is between the last filled and the first empty level there, a defect's included. The smooth cutoff is centred at 570 eV, or 510 eV in HSE06. The cell's edges are free and its angles held, but for the monoclinic phase's own. The polar phase's long axis is a, its polar and spacer layers alternate along b, and its polar axis is c. Space groups are those of the pure oxides. Each phase was tested for a plateau by relaxing its atoms further, towards 0.001 eV/Å, and then its cell if they moved, and any fall of over 0.5 meV per formula unit was kept. The cations are in one fixed quasi-random arrangement. Coordinations are Hoppe's effective ones, with their weighted bond lengths. PET-MAD tried each compensating vacancy or guest anion on each site in turn, separately in each stress-free phase. With several such vacancies that reaches only a few of their arrangements, so a phase's lowest one may lie several to tens of meV per formula unit under the one that is given. The search for the tetragonal phase leans against forms in which Hf and Zr lose their eighth bond, and of two searches for a sevenfold phase, one that keeps it whole is preferred to one that half collapses. Two cells' levels are lined up by the mean electrostatic potential at their O atoms. There is no vibrational, surface or interface energy.", "known_errors": ["The checks against measurements give mean differences, for r²SCAN+rVV10 unless another method is named. Our marks were set beforehand. A value's is in brackets, and changes between compositions or stresses have to be within 50% of their size, with 80% going the right way.", "The polar phase's lattice constants, against measured ones of HfO2 with Ce, Y or Zr and of ZrO2: 0.6% off on 16 values (mark 1%). This met our marks.", "The HSE06 gap, against a film of Hf0.5Zr0.5O2: 6% too high on 1 value (mark 10%). This met our marks.", "The tetragonal phase's energy over the monoclinic's at 0 K, against the heats of that change in hot HfO2 and ZrO2: 28% too high on 2 values (mark 30%); the change is 98% off. This missed our marks.", "Whether the dopants with which one lab found a high remanent polarisation (Y, La, Sr, Ba, Nd, Sm and Er) favour polar over monoclinic HfO2, at 6.25%, more than those with a low one (Al, Ga, In, Mg, Co and Ni): 42 of 42 pairs go the right way. This met our marks. The order within either group wasn't tested.", "Which way HfO2's phases move with more Y, Sr, Ba, Mg or Ce, against experiment: 5 of 6 go the right way. This met our marks. The wrong one is Mg's.", "Other dopants weren't checked, nor the effects of vacancies or strain.", "VASP's r²SCAN+rVV10 differs by 6% on 23 energies (of 36 meV per formula unit on average).", "In undoped crystals, on 33 energies (of 47 meV per formula unit on average), the differences from the RPA are 6% for r²SCAN+rVV10, 33% for r²SCAN, 13% for PBEsol, 35% for LDA and 50% for HSE06.", "A doped cell's stress-free phases are searched twice, the second time harder. So a lower form may remain.", "Another quasi-random arrangement of the dopants changed 84 energies between phases by 24% on average, and 28 meV per formula unit at most."], "doubts": ["Some of these results are doubtful; see the notes after them."], "energy_over_the_polar_phase_meV_per_formula_unit": {"monoclinic (P2₁/c)": {"r²SCAN+rVV10": -53.6, "r²SCAN": -67.8, "PBEsol": -65.5, "LDA": -54.7, "HSE06": -79.3, "methods_agree_on_the_sign": "yes"}, "antipolar orthorhombic (Pbca)": {"r²SCAN+rVV10": -9.1, "r²SCAN": -6.9, "PBEsol": -4.5, "LDA": -3.1, "HSE06": -5.0, "methods_agree_on_the_sign": "yes"}, "tetragonal (P4₂/nmc)": {"r²SCAN+rVV10": 68.4, "r²SCAN": 79.2, "LDA": 51.4, "HSE06": 90.5, "methods_agree_on_the_sign": "yes among these, but there is no value in PBEsol"}}, "lowest_of_these": {"r²SCAN+rVV10": "monoclinic", "r²SCAN": "monoclinic", "PBEsol": "monoclinic", "LDA": "monoclinic", "HSE06": "monoclinic"}, "r²SCAN+rVV10_over_the_polar_phase_in_two_other_quasi_random_arrangements_searched_once_meV_per_formula_unit": [{"monoclinic": -83.7, "antipolar": -55.4, "tetragonal": 21.9}, {"monoclinic": -128.5, "antipolar": -98.6, "tetragonal": -2.5}], "changes": {"from": "Hf0.5Zr0.5O2, stress-free", "the monoclinic (P2₁/c) phase's energy over the polar phase's, in meV per formula unit": {"r²SCAN+rVV10": -14.7, "r²SCAN": -12.1, "PBEsol": -9.1, "LDA": -10.5, "HSE06": -13.7, "methods_agree_on_the_sign": "yes"}, "the antipolar orthorhombic (Pbca) phase's energy over the polar phase's, in meV per formula unit": {"r²SCAN+rVV10": 7.7, "r²SCAN": 6.1, "PBEsol": 9.5, "LDA": 12.8, "HSE06": 5.5, "methods_agree_on_the_sign": "yes"}, "the tetragonal (P4₂/nmc) phase's energy over the polar phase's, in meV per formula unit": {"r²SCAN+rVV10": 14.5, "r²SCAN": 22.8, "LDA": 12.2, "HSE06": 36.3, "methods_agree_on_the_sign": "yes among these, but there is no value in PBEsol"}, "the polar phase's gap, in eV": {"r²SCAN+rVV10": -0.53, "r²SCAN": -0.46, "PBEsol": -0.45, "LDA": -0.49, "HSE06": -0.55, "methods_agree_on_the_sign": "yes"}, "the polar phase's last filled and first empty levels, in eV": {"HSE06": [0.34, -0.21]}}, "phases": {"polar orthorhombic (Pca2₁)": {"search": "PET-MAD relaxed 403 starts, of which 33 kept this phase, and r²SCAN+rVV10 refined 2.", "r²SCAN+rVV10": {"a_b_c_A": [5.23, 5.097, 5.011], "volume_per_cation_site_A3": 33.39, "by_element": {"B": {"coordination": 3.0, "bond_A": 1.384, "bader_charge_e": 2.42}, "Hf": {"coordination": 6.5, "bond_A": 2.124, "bader_charge_e": 2.73}, "Zr": {"coordination": 6.5, "bond_A": 2.133, "bader_charge_e": 2.68}, "O": {"coordination": 2.8, "bond_A": 1.979, "bader_charge_e": -1.38}}, "mean_anion_shifts_from_fluorite_A": {"tetragonal_along_a": 0.329, "polar_along_c": 0.212, "antipolar_along_c": 0.23}, "rms_shift_from_the_pure_phase_A": 0.35}, "r²SCAN": {"a_b_c_A": [5.249, 5.114, 5.024]}, "PBEsol": {"a_b_c_A": [5.223, 5.098, 5.007]}, "LDA": {"a_b_c_A": [5.173, 5.054, 4.967]}, "gap_eV": {"r²SCAN+rVV10": 4.05, "r²SCAN": 4.12, "PBEsol": 3.58, "LDA": 3.56, "HSE06": 5.17}, "lowest_sites_found": [{"what": "anion vacancy", "bonded_sites": ["B", "B", "Hf", "Zr"], "nearest_dopant_A": 2.1, "nearest_vacancy_A": 2.6}, {"what": "anion vacancy", "bonded_sites": ["B", "B", "Zr", "Zr"], "nearest_dopant_A": 2.2, "nearest_vacancy_A": 2.6}]}, "monoclinic (P2₁/c)": {"search": "PET-MAD relaxed 219 starts, of which 183 kept this phase, and r²SCAN+rVV10 refined 3.", "r²SCAN+rVV10": {"a_b_c_A": [5.283, 5.127, 5.15], "angles_deg": [90.0, 90.0, 98.7], "volume_per_cation_site_A3": 34.47, "by_element": {"B": {"coordination": 3.0, "bond_A": 1.383, "bader_charge_e": 2.43}, "Hf": {"coordination": 6.5, "bond_A": 2.114, "bader_charge_e": 2.72}, "Zr": {"coordination": 6.6, "bond_A": 2.133, "bader_charge_e": 2.68}, "O": {"coordination": 2.9, "bond_A": 1.977, "bader_charge_e": -1.38}}}, "r²SCAN": {"a_b_c_A": [5.299, 5.145, 5.159], "angles_deg": [90.0, 90.0, 98.8]}, "PBEsol": {"a_b_c_A": [5.279, 5.125, 5.148], "angles_deg": [90.0, 90.0, 99.0]}, "LDA": {"a_b_c_A": [5.233, 5.081, 5.109], "angles_deg": [90.0, 90.0, 99.0]}, "gap_eV": {"r²SCAN+rVV10": 4.23, "r²SCAN": 4.28, "PBEsol": 3.78, "LDA": 3.74, "HSE06": 5.38}, "last_filled_and_first_empty_levels'_shifts_from_the_polar_phase_eV": {"HSE06": [-0.21, 0.0]}, "lowest_sites_found": [{"what": "anion vacancy", "bonded_sites": ["B", "B", "Hf", "Hf"], "nearest_dopant_A": 2.1, "nearest_vacancy_A": 5.3}, {"what": "anion vacancy", "bonded_sites": ["B", "Zr", "Zr"], "nearest_dopant_A": 2.0, "nearest_vacancy_A": 5.3}]}, "antipolar orthorhombic (Pbca)": {"search": "PET-MAD relaxed 283 starts, of which 142 kept this phase, and r²SCAN+rVV10 refined 5.", "r²SCAN+rVV10": {"a_b_c_A": [5.203, 5.085, 5.021], "volume_per_cation_site_A3": 33.21, "by_element": {"B": {"coordination": 3.0, "bond_A": 1.386, "bader_charge_e": 2.42}, "Hf": {"coordination": 6.6, "bond_A": 2.122, "bader_charge_e": 2.73}, "Zr": {"coordination": 6.5, "bond_A": 2.136, "bader_charge_e": 2.69}, "O": {"coordination": 2.8, "bond_A": 1.977, "bader_charge_e": -1.38}}}, "r²SCAN": {"a_b_c_A": [5.216, 5.105, 5.036]}, "PBEsol": {"a_b_c_A": [5.199, 5.085, 5.018]}, "LDA": {"a_b_c_A": [5.155, 5.04, 4.975]}, "gap_eV": {"r²SCAN+rVV10": 4.08, "r²SCAN": 4.11, "PBEsol": 3.58, "LDA": 3.56, "HSE06": 5.23}, "last_filled_and_first_empty_levels'_shifts_from_the_polar_phase_eV": {"HSE06": [-0.07, -0.01]}, "lowest_sites_found": [{"what": "anion vacancy", "bonded_sites": ["B", "B", "Hf", "Hf"], "nearest_dopant_A": 2.2, "nearest_vacancy_A": 3.6}, {"what": "anion vacancy", "bonded_sites": ["B", "B", "Zr", "Zr"], "nearest_dopant_A": 2.2, "nearest_vacancy_A": 3.6}]}, "tetragonal (P4₂/nmc)": {"search": "PET-MAD relaxed 411 starts, of which 10 kept this phase, and r²SCAN+rVV10 refined 5.", "r²SCAN+rVV10": {"a_b_c_A": [5.253, 4.961, 4.998], "volume_per_cation_site_A3": 32.56, "by_element": {"B": {"coordination": 3.4, "bond_A": 1.466, "bader_charge_e": 2.42}, "Hf": {"coordination": 6.0, "bond_A": 2.106, "bader_charge_e": 2.72}, "Zr": {"coordination": 6.1, "bond_A": 2.114, "bader_charge_e": 2.68}, "O": {"coordination": 2.7, "bond_A": 1.967, "bader_charge_e": -1.38}}, "rms_shift_from_the_pure_phase_A": 0.41, "share_of_Hf_and_Zr_with_eight_bonds_of_those_that_vacancies_allow": 0.19}, "r²SCAN": {"a_b_c_A": [5.277, 4.972, 5.011]}, "LDA": {"a_b_c_A": [5.175, 4.915, 4.958]}, "gap_eV": {"r²SCAN+rVV10": 3.58, "r²SCAN": 3.66, "LDA": 3.14, "HSE06": 4.68}, "last_filled_and_first_empty_levels'_shifts_from_the_polar_phase_eV": {"HSE06": [-0.01, -0.5]}, "lowest_sites_found": [{"what": "anion vacancy", "bonded_sites": ["B", "B", "Hf", "Zr"], "nearest_dopant_A": 2.0, "nearest_vacancy_A": 2.6}, {"what": "anion vacancy", "bonded_sites": ["B", "B", "Zr", "Zr"], "nearest_dopant_A": 2.4, "nearest_vacancy_A": 2.6}]}, "non-polar orthorhombic (Pbcn)": {"search": "PET-MAD relaxed 387 starts, of which 0 kept this phase, and r²SCAN+rVV10 refined 2.", "not_found": "In r²SCAN+rVV10 it relaxed to a structure nearer to the tetragonal phase. It ended 0.49 Å rms from the pure tetragonal phase, with 11 atoms over 0.7 Å from its sites, and 21% of the way to the polar phase. That end lies at +21.5 meV per formula unit from the polar phase."}}, "r²SCAN+rVV10_structure_of_the_polar_phase": {"cell_A": [[10.459, 0.0, 0.0], [0.0, 10.193, 0.0], [0.0, 0.0, 10.022]], "fractional_positions": {"B": "0.0520 0.9021 0.0031; 0.1974 0.4049 0.2613; 0.5550 0.4016 0.5083; 0.4424 0.8633 0.7422", "Hf": "0.0188 0.0191 0.4898; 0.9780 0.2448 0.7480; 0.0162 0.5134 0.4895; 0.9908 0.7488 0.2471; 0.2662 0.2521 0.5048; 0.2557 0.7567 0.4829; 0.4864 0.2619 0.2500; 0.4896 0.2565 0.7617; 0.5168 0.5257 0.9850; 0.4855 0.7381 0.2678; 0.7265 0.0123 0.7572; 0.7542 0.2394 0.0008; 0.7716 0.2370 0.4963; 0.7660 0.7500 0.0009", "Zr": "0.9740 0.2378 0.2367; 0.0224 0.5293 0.0088; 0.9927 0.7503 0.7439; 0.2351 0.0257 0.2343; 0.2234 0.0274 0.7559; 0.2556 0.2492 0.9965; 0.2305 0.5043 0.7565; 0.2779 0.7373 0.9911; 0.5003 0.0033 0.0156; 0.5101 0.0236 0.4941; 0.7341 0.0118 0.2424; 0.7331 0.5201 0.2535; 0.7688 0.4935 0.7797; 0.7732 0.7588 0.4945", "O": "0.1336 0.1624 0.1279; 0.1133 0.1545 0.3722; 0.1339 0.1459 0.6167; 0.1193 0.1659 0.8631; 0.0824 0.4175 0.1905; 0.1867 0.4102 0.4006; 0.0713 0.4032 0.6582; 0.1661 0.4148 0.9282; 0.1278 0.6719 0.1126; 0.1033 0.6601 0.3839; 0.1552 0.6386 0.6216; 0.1203 0.6494 0.8679; 0.0638 0.9164 0.1399; 0.1674 0.9111 0.3904; 0.0795 0.9064 0.6567; 0.1626 0.9094 0.9239; 0.3835 0.1357 0.1269; 0.3612 0.1297 0.3747; 0.3842 0.1178 0.6304; 0.3568 0.1143 0.8801; 0.3042 0.3611 0.1986; 0.4489 0.3510 0.4454; 0.3213 0.3486 0.6777; 0.4184 0.3551 0.9283; 0.4025 0.6381 0.1085; 0.3630 0.6389 0.3852; 0.3694 0.6030 0.8597; 0.3338 0.8833 0.1286; 0.4167 0.8754 0.4080; 0.3298 0.8472 0.6701; 0.4273 0.8597 0.8796; 0.6225 0.1508 0.1251; 0.6161 0.1566 0.3721; 0.6357 0.1502 0.6300; 0.5963 0.1304 0.8782; 0.5671 0.4183 0.1660; 0.6666 0.4073 0.4302; 0.5670 0.4177 0.6439; 0.6515 0.3803 0.8943; 0.6409 0.6477 0.1234; 0.6310 0.6674 0.3823; 0.6427 0.6312 0.8686; 0.5690 0.9114 0.1851; 0.6824 0.9281 0.4414; 0.5508 0.9074 0.6808; 0.6813 0.9137 0.9372; 0.8659 0.1166 0.1211; 0.8701 0.1089 0.3696; 0.8866 0.1068 0.6189; 0.8437 0.1347 0.8590; 0.8215 0.3600 0.1586; 0.9222 0.3509 0.4120; 0.8216 0.3467 0.6569; 0.9060 0.3780 0.8993; 0.8859 0.6140 0.1316; 0.8684 0.6123 0.3769; 0.8887 0.6147 0.6252; 0.8822 0.6271 0.8812; 0.8167 0.8426 0.1840; 0.9271 0.8537 0.4235; 0.8138 0.8435 0.6885; 0.9459 0.8550 0.9386"}}, "notes_on_the_results": {"doubts": ["The cell that is listed as tetragonal is so only on average. It has distorted with the cell's own period, and only 19% of the Hf and Zr that could have eight bonds keep them. An undistorted tetragonal phase would lie higher.", "In PBEsol, the tetragonal phase distorted past our own limits for counting it as that phase. It ended 0.42 Å rms from the pure tetragonal phase, with 8 atoms over 0.7 Å from its sites, and 13% of the way to the polar phase."]}, "run_times": ["one phase's search with PET-MAD, and its r²SCAN+rVV10 relaxations in our DFT code, 20 runs (94 atoms): 511 to 6,623 s each on 8 vCPUs (AMD EPYC, Intel Xeon).", "tighter r²SCAN+rVV10 relaxations of the phases in our DFT code, 12 runs (94 atoms): 70 to 303 s each on 8 vCPUs (AMD EPYC, Intel Xeon).", "r²SCAN+rVV10 single points in our DFT code, with a search for lower electronic states and Bader charges (94 atoms): 1,143 s on 16 vCPUs (Intel Xeon 6975P-C).", "the phases, bands and saddle relaxed again in r²SCAN, in our DFT code, with steps from PET-MAD (94 atoms): 2,618 s on 8 vCPUs (AMD EPYC).", "tighter r²SCAN relaxations of the phases in our DFT code (94 atoms): 243 s on 8 vCPUs (AMD EPYC).", "r²SCAN single points in our DFT code, with a search for lower electronic states (94 atoms): 505 s on 16 vCPUs (AMD EPYC).", "the phases, bands and saddle relaxed again in PBEsol, in our DFT code, with steps from PET-MAD (94 atoms): 11,095 s on 8 vCPUs (AMD EPYC 9755).", "tighter PBEsol relaxations of the phases in our DFT code (94 atoms): 207 s on 8 vCPUs (Intel Xeon).", "PBEsol single points in our DFT code, with a search for lower electronic states (94 atoms): 126 s on 8 vCPUs (AMD EPYC).", "the phases, bands and saddle relaxed again in LDA, in our DFT code, with steps from PET-MAD (94 atoms): 5,497 s on 8 vCPUs (AMD EPYC 9755).", "tighter LDA relaxations of the phases in our DFT code (94 atoms): 135 s on 8 vCPUs (AMD EPYC).", "LDA single points in our DFT code, with a search for lower electronic states (94 atoms): 126 s on 16 vCPUs (AMD EPYC 9755).", "HSE06 single points in our DFT code, with a search for lower electronic states (94 atoms): 56 s on one H100.", "r²SCAN+rVV10 single points in our DFT code, with a search for lower electronic states, 2 runs (94 atoms): 138 to 196 s each on 16 vCPUs (Intel Xeon 6975P-C, Intel Xeon Platinum 8488C)."]}